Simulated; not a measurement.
{"material": "amorphous SiO₂/largely crystalline HfO₂ with an oxide layer of 50% Mo and 50% Ti", "family": "dipole layers between amorphous silica and largely crystalline hafnia", "design": {"dopant": "Mo", "codopant": "Ti", "share": 50}, "added_cations_1e14_per_cm2": {"Mo": 3.63, "Ti": 3.63}, "method": "Learned potentials made this structure. NEP89 quenched the two films, and PET-MAD relaxed them, and then, with every mass set to 25 u, melted the middle of the stack at 5000 K, held it at 3200 K for 4.5 ps, cooled it to 1400 K in 9 ps and then to 100 K, and relaxed it. r²SCAN at 500 eV (PAW, Γ point, dipole correction) then relaxed it for up to 12 steps, towards 0.12 eV/Å. Atoms tagged 0 stayed where the potentials put them, and those tagged 2 moved as one body. The undoped stacks' and crystalline oxides' values were calculated beforehand in the DFT code, with the same PAW files. A threshold shift is the vacuum step of a blank, which is the same stack with a layer of HfO₂, less this stack's.", "check_against_measurements": "This method missed its check: for six elements, differences between mean shifts were 0.32 V off, where 0.25 was allowed and predicting no change gives 0.44. That supports a large change's direction, and not its size. The other quantities are unchecked. No measured shift was compared for Mo. Measured with Ti alone, in other stacks: about +0.25 V for 1 nm of its oxide (Maeng et al., Applied Physics Letters 96, 082905, 2010).", "limits": "There is no silicon channel, gate metal or fixed charge, and the layer was put at the interface by hand. The potentials have no explicit long-range electrostatics. PET-MAD's energies favour large dipoles more than r²SCAN's do, so it probably exaggerates differences between layers. The slab's free faces can set its gap. The melt's height is fixed by an assumed volume for each oxide, which the added thickness mostly repeats.", "note": "This is one small glass. Its step scatters from glass to glass by 0.6 to 1.2 V, depending on the layer, so only the mean of many is a prediction. A state's shares are as the DFT code divides it among the atoms, and another division would give other shares.", "zero_of_the_shifts": "The blank only adds HfO₂ to HfO₂, which should shift nothing, yet its vacuum step lies 0.26 ± 0.05 V from that of the stack with no layer, for an unknown cause. So the zero of these shifts is unsure by about that much, and those from the blank were mostly more negative than the measured ones.", "threshold_shift_of_all_cells_V": {"mean": -0.268, "standard_error": 0.067, "cells": 127, "mean_from_the_stack_with_no_layer": -0.002}, "r2SCAN": {"vacuum_step_hafnia_less_silica_eV": -0.119, "slab_gap_eV": 2.712, "highest_filled_state_shares": {"O": 0.96, "Si": 0.0, "Hf": 0.03, "Mo": 0.01, "Ti": 0.0}, "lowest_empty_state_shares": {"O": 0.25, "Si": 0.02, "Hf": 0.0, "Mo": 0.02, "Ti": 0.71}, "threshold_shift_V": -1.521, "largest_force_left_eV_per_angstrom": 0.111, "dopants": {"Mo": {"effective_coordination_number": 4.31, "oxygen_bond_angstrom": 1.807, "share_of_its_oxygens_on_Si": 0.22, "share_of_its_oxygens_on_Hf": 0.28}, "Ti": {"effective_coordination_number": 4.56, "oxygen_bond_angstrom": 1.866, "share_of_its_oxygens_on_Si": 0.32, "share_of_its_oxygens_on_Hf": 0.42}}, "Si_O_Si_bridges": 43, "oxygens_on_one_Si": 10, "O_O_bonds": 0}, "HSE06_on_that_structure": {"vacuum_step_hafnia_less_silica_eV": -0.153, "slab_gap_eV": 3.849}, "structure_from_the_learned_potentials": {"cell_angstrom": [10.5, 10.5, 30.0], "elements": "O O Si O Si O Si O O O O Si O Si O O Si O O O O O O Si O O O O Si O O O Si Si Si O O Si O O Si O Si O O Si Si O O Si O Si Si O Si Si O O O O O O O O O O O Si O O Si Si O O Hf Hf O O O Hf Hf O O O O Hf Hf O Hf O Hf Hf O O O O O O O Hf Hf O O O O O O O O O Hf Hf O O O Hf Hf O O Hf O Hf O O O O Hf O Hf Hf O Hf Hf O O O O O Hf O Hf O O O O O O O O Mo O O Mo O O O O Mo O O Ti Ti O O O O Ti Mo O O O Ti", "tags": "0000110011101101010100000011000010000101101100111010111101000110010010101112212211121221222121112122111121111221121212222122211122211222121212211111111111111111111111111111", "positions_angstrom": [[2.664, 7.051, 7.527], [5.564, 3.476, 7.998], [6.219, 0.589, 7.028], [2.446, 10.055, 8.938], [4.167, 4.16, 11.896], [7.057, 9.958, 10.334], [6.163, 3.412, 6.497], [1.375, 8.033, 5.494], [7.796, 9.224, 12.698], [6.59, 6.524, 10.047], [9.94, 7.78, 12.468], [8.824, 4.387, 7.315], [4.838, 5.64, 12.008], [4.874, 1.472, 11.752], [7.292, 1.156, 8.14], [0.896, 5.924, 10.974], [5.41, 6.345, 6.004], [4.04, 7.05, 9.91], [6.736, 7.254, 5.695], [0.363, 0.228, 10.084], [0.376, 8.959, 7.745], [8.032, 5.595, 7.995], [9.531, 3.603, 8.556], [0.558, 3.048, 8.578], [3.46, 4.846, 8.576], [6.916, 9.828, 6.293], [7.515, 6.946, 20.984], [8.394, 1.804, 10.408], [0.179, 8.973, 6.147], [4.008, 6.889, 5.31], [3.392, 2.081, 8.598], [5.607, 4.732, 5.68], [1.094, 4.408, 11.425], [7.649, 8.38, 6.485], [3.836, 6.4, 8.454], [9.908, 4.815, 6.175], [5.872, 1.86, 6.031], [9.196, 8.921, 13.45], [5.21, 6.528, 7.602], [0.888, 8.273, 10.226], [2.108, 10.202, 16.16], [7.77, 8.082, 8.096], [5.281, 6.831, 10.959], [9.142, 6.922, 10.058], [9.162, 8.438, 5.848], [3.307, 0.58, 7.976], [7.86, 6.793, 9.084], [8.689, 8.519, 14.957], [10.174, 4.045, 12.089], [0.934, 4.253, 6.069], [2.531, 4.208, 12.121], [4.21, 3.451, 8.862], [7.127, 0.985, 9.771], [5.756, 1.632, 10.354], [0.939, 9.485, 9.184], [6.503, 9.518, 11.831], [0.987, 2.714, 5.448], [4.425, 3.671, 10.405], [1.383, 4.032, 7.599], [1.86, 5.415, 5.436], [4.829, 0.07, 7.724], [1.153, 3.165, 10.128], [7.371, 4.24, 11.537], [2.594, 0.757, 6.521], [7.766, 3.491, 6.516], [5.618, 0.227, 12.479], [0.278, 0.039, 5.64], [2.464, 6.873, 5.906], [5.55, 8.207, 11.747], [0.528, 1.597, 7.829], [10.415, 7.245, 11.009], [1.073, 1.298, 6.299], [4.886, 3.367, 21.062], [3.717, 10.118, 15.965], [3.624, 4.958, 20.409], [2.461, 8.632, 24.269], [0.99, 8.635, 22.876], [4.974, 1.614, 19.032], [8.961, 8.643, 22.669], [2.463, 1.63, 24.269], [8.567, 8.558, 20.547], [10.111, 10.414, 21.058], [1.733, 10.406, 17.696], [1.315, 10.383, 24.69], [10.161, 1.495, 18.979], [2.462, 5.128, 24.267], [10.378, 3.381, 23.154], [2.427, 0.052, 20.487], [7.715, 5.134, 24.253], [3.76, 6.881, 24.639], [5.125, 6.882, 23.164], [3.689, 1.645, 20.575], [3.759, 10.381, 24.644], [1.916, 8.187, 19.7], [6.243, 8.029, 16.008], [2.364, 3.1, 20.329], [8.962, 1.632, 22.671], [4.618, 4.562, 18.81], [0.994, 5.131, 22.87], [5.123, 10.382, 23.166], [0.718, 3.629, 19.172], [7.584, 10.363, 20.766], [4.944, 10.314, 20.995], [10.028, 8.562, 19.094], [3.707, 8.636, 22.683], [7.552, 3.34, 20.622], [10.128, 6.879, 21.014], [7.236, 5.21, 18.96], [10.121, 3.345, 20.936], [6.237, 8.634, 22.87], [5.126, 3.381, 23.163], [0.801, 10.133, 19.373], [1.416, 6.519, 14.417], [6.239, 1.63, 22.877], [1.523, 0.924, 15.3], [10.38, 6.883, 23.152], [3.677, 8.702, 20.504], [9.012, 6.886, 24.622], [6.569, 10.38, 24.688], [7.714, 8.634, 24.255], [8.965, 5.134, 22.668], [8.815, 1.846, 17.263], [1.315, 3.382, 24.69], [9.01, 10.385, 24.632], [3.711, 1.629, 22.683], [9.774, 5.34, 19.09], [8.494, 5.076, 17.492], [1.43, 8.818, 15.653], [7.717, 1.631, 24.259], [10.377, 10.385, 23.156], [3.759, 3.378, 24.639], [8.779, 1.602, 20.584], [6.18, 3.358, 19.03], [6.239, 5.134, 22.869], [6.57, 3.386, 24.684], [1.317, 6.88, 24.685], [4.358, 6.849, 20.897], [9.01, 3.384, 24.625], [8.45, 5.26, 20.677], [3.711, 5.128, 22.683], [6.23, 10.368, 19.186], [0.993, 1.634, 22.874], [6.571, 6.884, 24.683], [8.868, 10.167, 17.048], [4.818, 2.858, 12.652], [3.334, 1.073, 11.373], [0.737, 1.726, 12.412], [2.446, 5.102, 16.295], [3.598, 7.495, 16.366], [1.884, 7.007, 15.971], [9.238, 1.645, 15.376], [8.205, 2.269, 13.179], [7.852, 8.715, 16.693], [7.428, 8.707, 18.764], [7.338, 3.38, 17.194], [6.318, 10.147, 17.09], [1.872, 2.794, 17.68], [8.58, 3.089, 11.759], [0.851, 3.252, 14.723], [7.532, 1.486, 18.865], [4.814, 8.956, 16.797], [1.558, 1.293, 11.011], [3.64, 2.785, 15.391], [1.781, 5.43, 19.582], [9.889, 3.576, 17.432], [10.132, 10.214, 13.576], [0.092, 1.388, 14.277], [2.163, 3.367, 15.962], [4.592, 9.04, 18.704], [0.713, 6.782, 17.377], [8.498, 7.045, 17.048], [0.599, 6.941, 19.31]]}, "structure_after_r2SCAN": {"cell_angstrom": [10.5, 10.5, 30.0], "elements": "O O Si O Si O Si O O O O Si O Si O O Si O O O O O O Si O O O O Si O O O Si Si Si O O Si O O Si O Si O O Si Si O O Si O Si Si O Si Si O O O O O O O O O O O Si O O Si Si O O Hf Hf O O O Hf Hf O O O O Hf Hf O Hf O Hf Hf O O O O O O O Hf Hf O O O O O O O O O Hf Hf O O O Hf Hf O O Hf O Hf O O O O Hf O Hf Hf O Hf Hf O O O O O Hf O Hf O O O O O O O O Mo O O Mo O O O O Mo O O Ti Ti O O O O Ti Mo O O O Ti", "tags": "0000110011101101010100000011000010000101101100111010111101000110010010101112212211121221222121112122111121111221121212222122211122211222121212211111111111111111111111111111", "positions_angstrom": [[2.664, 7.051, 7.527], [5.564, 3.476, 7.998], [6.219, 0.589, 7.028], [2.446, 10.055, 8.938], [4.262, 4.089, 11.868], [7.21, 9.918, 10.362], [6.163, 3.412, 6.497], [1.375, 8.033, 5.494], [7.987, 9.026, 12.699], [6.649, 6.491, 10.056], [10.012, 7.3, 12.32], [8.824, 4.387, 7.315], [4.89, 5.592, 12.001], [4.956, 1.344, 11.772], [7.292, 1.156, 8.14], [0.899, 5.631, 10.72], [5.41, 6.345, 6.004], [4.092, 7.033, 9.914], [6.736, 7.254, 5.695], [0.352, 0.047, 10.114], [0.376, 8.959, 7.745], [8.032, 5.595, 7.995], [9.531, 3.603, 8.556], [0.558, 3.048, 8.578], [3.46, 4.846, 8.576], [6.916, 9.828, 6.293], [8.258, 5.825, 20.906], [8.398, 1.803, 10.503], [0.179, 8.973, 6.147], [4.008, 6.889, 5.31], [3.392, 2.081, 8.598], [5.607, 4.732, 5.68], [1.16, 4.214, 11.402], [7.649, 8.38, 6.485], [3.836, 6.4, 8.454], [9.908, 4.815, 6.175], [5.872, 1.86, 6.031], [9.394, 8.46, 13.329], [5.21, 6.528, 7.602], [1.039, 8.081, 10.149], [2.742, 9.037, 15.998], [7.77, 8.082, 8.096], [5.337, 6.798, 10.969], [9.243, 6.89, 9.88], [9.162, 8.438, 5.848], [3.307, 0.58, 7.976], [7.877, 6.787, 9.062], [9.011, 7.838, 14.772], [10.348, 3.813, 12.23], [0.934, 4.253, 6.069], [2.625, 4.066, 12.015], [4.21, 3.451, 8.862], [7.187, 0.951, 9.793], [5.773, 1.524, 10.342], [0.975, 9.368, 9.191], [6.687, 9.431, 11.863], [0.987, 2.714, 5.448], [4.576, 3.669, 10.368], [1.383, 4.032, 7.599], [1.86, 5.415, 5.436], [4.829, 0.07, 7.724], [1.154, 2.997, 10.12], [7.564, 4.277, 11.683], [2.594, 0.757, 6.521], [7.766, 3.491, 6.516], [5.808, 0.162, 12.496], [0.278, 0.039, 5.64], [2.464, 6.873, 5.906], [5.663, 8.165, 11.752], [0.528, 1.597, 7.829], [10.527, 7.009, 10.833], [1.073, 1.298, 6.299], [5.611, 2.222, 21.004], [4.36, 8.986, 15.846], [4.351, 3.81, 20.355], [3.172, 7.472, 24.209], [1.702, 7.475, 22.816], [5.701, 0.493, 18.972], [9.672, 7.483, 22.609], [3.174, 0.47, 24.209], [9.293, 7.445, 20.479], [10.822, 9.241, 20.972], [2.336, 9.244, 17.532], [2.026, 9.223, 24.63], [10.896, 0.363, 18.92], [3.173, 3.968, 24.207], [11.09, 2.221, 23.094], [3.154, -1.079, 20.355], [8.427, 3.974, 24.193], [4.471, 5.721, 24.579], [5.836, 5.723, 23.104], [4.416, 0.505, 20.519], [4.47, 9.221, 24.584], [2.641, 7.049, 19.628], [6.884, 6.902, 16.026], [3.088, 1.953, 20.265], [9.673, 0.473, 22.611], [5.348, 3.435, 18.757], [1.705, 3.971, 22.81], [5.834, 9.222, 23.106], [1.438, 2.507, 19.133], [8.29, 9.237, 20.708], [5.658, 9.173, 20.933], [10.751, 7.398, 19.007], [4.419, 7.476, 22.623], [8.278, 2.209, 20.546], [10.874, 5.734, 20.962], [7.973, 4.113, 18.877], [10.839, 2.206, 20.874], [6.948, 7.474, 22.81], [5.837, 2.222, 23.103], [1.521, 8.993, 19.276], [2.071, 5.255, 14.424], [6.95, 0.471, 22.817], [2.115, -0.295, 15.094], [11.092, 5.723, 23.092], [4.397, 7.554, 20.441], [9.723, 5.726, 24.562], [7.28, 9.22, 24.628], [8.425, 7.474, 24.195], [9.676, 3.974, 22.608], [9.532, 0.761, 17.192], [2.026, 2.223, 24.63], [9.722, 9.225, 24.572], [4.422, 0.469, 22.623], [10.486, 4.245, 19.035], [9.231, 4.008, 17.413], [2.104, 7.612, 15.523], [8.428, 0.471, 24.199], [11.088, 9.225, 23.096], [4.47, 2.218, 24.579], [9.504, 0.46, 20.516], [6.92, 2.24, 18.951], [6.95, 3.974, 22.809], [7.281, 2.226, 24.624], [2.029, 5.72, 24.625], [5.073, 5.701, 20.84], [9.721, 2.224, 24.564], [9.165, 4.126, 20.614], [4.422, 3.968, 22.623], [6.938, 9.258, 19.126], [1.704, 0.474, 22.814], [7.282, 5.724, 24.623], [9.558, 9.13, 16.956], [4.883, 2.77, 12.618], [3.424, 0.919, 11.383], [0.857, 1.402, 12.41], [3.471, 4.016, 16.223], [4.265, 6.418, 16.374], [2.582, 5.837, 15.933], [9.868, 0.854, 15.246], [8.162, 2.292, 13.37], [8.486, 7.676, 16.63], [8.163, 7.609, 18.682], [8.075, 2.29, 17.134], [6.992, 9.069, 17.024], [2.64, 1.709, 17.638], [8.644, 3.011, 11.935], [1.774, 2.215, 14.762], [8.263, 0.365, 18.794], [5.454, 7.848, 16.748], [1.635, 1.098, 10.959], [4.502, 1.513, 15.448], [2.502, 4.29, 19.551], [10.621, 2.476, 17.41], [10.527, 9.59, 13.344], [0.758, 0.566, 14.231], [3.1, 2.294, 15.981], [5.31, 7.909, 18.657], [1.445, 5.535, 17.313], [9.212, 5.994, 16.821], [1.315, 5.796, 19.288]]}, "run_times": ["melt and quench of 2 cells with the learned potential PET-MAD, 64 runs (172 atoms): 2,129 to 6,232 s each on 4 vCPUs (AMD EPYC, Intel Xeon).", "r²SCAN relaxation, 128 runs (172 atoms): 163 to 1,168 s each on 16 vCPUs (AMD EPYC, Intel Xeon).", "HSE06 single point, 4 runs (172 atoms): 788 to 1,011 s each on 16 vCPUs (AMD EPYC)."]}